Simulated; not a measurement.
{"formula": "GeSi2O6", "space_group": "C2/c", "property": "lattice thermal conductivity", "of": {"temperature_K": 600}, "method": {"name": "the phonons' Boltzmann equation with three-phonon, four-phonon and isotope scattering, and wave-like tunnelling between branches, on forces from r²SCAN", "program": "The DFT code, and phono3py 4.13, with our own scripts for the force constants, the four-phonon rates and the isotopes' scattering", "known_error": "In our test of r²SCAN near 300 K on 44 crystals that are bonded in three dimensions, it lay typically 13% above single crystals' measured values and 50% above polycrystals', and one in ten was off by a factor of 2. Our first tests had four-phonon rates from the quartic constants alone. With this record's method, on r²SCAN's or r²SCAN+rVV10's forces from the DFT code, 68 crystals' conductivities near 300 K lay a median of 12% above their measured values, and missed them by a factor of 1.3 on average. Most of those have no molecular ion."}, "notes": ["Ge and Si are ordered here on sites with like surroundings, over which a real sample may mix them at random. The conductivity is the ordered model's. Scattering by disorder is left out, so the disordered alloy's may be several times lower, above all where it mixes unlike masses.", "The conductivity is a mean over directions, for the perfect lattice as it is at 0 K, whether or not that survives to this temperature.", "The force constants were fitted to the forces in 78 randomly displaced supercells, with Born charges found by perturbation theory with r²SCAN.", "The strongest bonds set the cubic forces' share, which says little of a loosely held atom.", "The carriers' medians are weighted by the heat that each mode carries, and that of the free path needn't be the product of the other two. These medians follow whichever modes still carry the heat, so more scattering can raise them.", "Branches are counted from the lowest at each wavevector.", "The phonons' mesh has 450 wavevectors, and a listed mode's share of the heat is that of all its equivalent wavevectors together. The modes nearest Γ also stand for the longer waves that the mesh misses, so their shares, and those of the lowest frequencies, depend on the mesh.", "Tunnelling between branches is in the conductivity, and is left out of the shares of the heat and of the medians.", "The grains' walls are taken to scatter every phonon. The values by axis within one grain have the bulk crystal's tunnelling.", "An element's sites are numbered in the order in which the structure lists them.", "Wavevectors q are in the reciprocal axes of the conventional cell.", "The remaining notes are on the crystal's structure and ground state.", "The gap in r²SCAN is typically 20 to 30% too narrow, by our tests."], "caution": "The crystal's structure or ground state is in some doubt; see the notes after the results.", "values": {"conductivity_W_per_m_K": 3.3, "conductivity_by_axis_W_per_m_K": {"a": 3.9, "b": 2.4, "c": 3.6}, "principal_conductivities_W_per_m_K": [2.4, 3.5, 3.9], "isotopically_pure_conductivity_W_per_m_K": 3.3, "conductivity_in_100_nm_grains_W_per_m_K": 3.0, "conductivity_by_axis_within_one_100_nm_grain_W_per_m_K": {"a": 3.5, "b": 2.1, "c": 3.5}, "frequency_below_which_heat_is_carried_in_100_nm_grains_cm-1": {"50%": 115, "90%": 415}, "percent_of_heat_by_the_lowest_three_branches_in_100_nm_grains": 38, "lattice_thermal_diffusivity_mm2_per_s": 1.3, "isochoric_heat_capacity_MJ_per_m3_K": 2.52, "heat_carriers": {"median_free_path_nm": 4.1, "median_speed_km_per_s": 3.0, "median_lifetime_ps": 1.2, "percent_of_heat_capacity_that_carries_half_the_heat": 4.5}, "frequency_below_which_heat_is_carried_cm-1": {"50%": 97, "90%": 388}, "percent_of_heat_by_frequency_cm-1": {"0 to 100": 51, "100 to 200": 23, "200 to 300": 12, "300 to 400": 4, "400 to 500": 1, "500 to 600": 2, "600 to 700": 1, "over 700": 5}, "percent_of_heat_by_branch": {"1": 14, "2": 17, "3": 13, "4": 5, "5": 4, "6": 2, "7 to 54": 45}, "modes_that_carry_the_most_heat": [{"branch": 2, "at": "q = (1/5, 0, 0)", "equivalent_wavevectors": 2, "frequency_cm-1": 34, "speed_km_per_s": 4.8, "lifetime_ps": 16, "percent_of_heat": 1.9}, {"branch": 2, "at": "q = (1/5, 1/5, 0)", "equivalent_wavevectors": 4, "frequency_cm-1": 29, "speed_km_per_s": 3.6, "lifetime_ps": 17, "percent_of_heat": 1.9}, {"branch": 3, "at": "q = (0, 1/5, 0)", "equivalent_wavevectors": 2, "frequency_cm-1": 28, "speed_km_per_s": 4.3, "lifetime_ps": 17, "percent_of_heat": 1.4}, {"branch": 2, "at": "q = (1/45, 0, −1/9)", "equivalent_wavevectors": 2, "frequency_cm-1": 21, "speed_km_per_s": 3.7, "lifetime_ps": 18, "percent_of_heat": 1.3}, {"branch": 1, "at": "q = (2/9, 0, −1/9)", "equivalent_wavevectors": 2, "frequency_cm-1": 23, "speed_km_per_s": 3.8, "lifetime_ps": 16, "percent_of_heat": 1.3}, {"branch": 2, "at": "q = (2/9, 0, −1/9)", "equivalent_wavevectors": 2, "frequency_cm-1": 26, "speed_km_per_s": 4.0, "lifetime_ps": 14, "percent_of_heat": 1.2}, {"branch": 1, "at": "q = (1/45, 0, −1/9)", "equivalent_wavevectors": 2, "frequency_cm-1": 21, "speed_km_per_s": 3.6, "lifetime_ps": 17, "percent_of_heat": 1.2}, {"branch": 2, "at": "q = (19/45, 1/5, −1/9)", "equivalent_wavevectors": 4, "frequency_cm-1": 49, "speed_km_per_s": 3.8, "lifetime_ps": 8.2, "percent_of_heat": 0.9}], "heat_capacity_weighted_anharmonic_linewidth_percent_of_frequency": 3.5, "cubic_forces_at_classical_thermal_displacements_percent_of_harmonic": 19, "four_phonon_percent_of_heat_carrying_phonons_scattering": 11, "tunnelling_percent_of_conductivity": 20}, "structure": {"cell": {"a": 10.458, "b": 10.718, "c": 5.202, "beta": 120.38}, "sites": [["Ge", "4e", 0, 0.2088, 0.25], ["Si", "8f", 0.2117, 0.4201, 0.2928], ["O", "8f", 0.1145, 0.1161, 0.5543], ["O", "8f", 0.1092, 0.297, 0.1539], ["O", "8f", 0.1745, 0.4807, 0.5319]], "relaxed_in": "r²SCAN", "starting_structure": "a calculated one from the Alexandria database"}, "ground_state": {"method": "r²SCAN", "program": "dft", "energy_above_hull_meV_per_atom": 42, "magnetic_order": "none"}, "notes_on_the_results": {"notes": ["The isotopes' scattering is by Tamura's formula, with each atom's density of modes from our own sum over 18,518 wavevectors, in place of phono3py's widths.", "The four-phonon rates are our own sum of the golden rule. Beside the quartic constants, their amplitude has the cubic ones in second order, which cancel much of the quartic term where stiff bonds swing.", "Resonances, which the three-phonon rates already count, are subtracted from the four-phonon ones, and a rate that then falls below zero is set to zero.", "The direction of the lowest principal value lies along b.", "The conductivity would be 12% higher without four-phonon scattering, and 1% lower in the relaxation-time approximation.", "Our own correction for the longest sound waves, which phono3py's mesh samples poorly, gives 6% of the conductivity.", "Tunnelling isn't calculated again for the mean values without four-phonon scattering, with one isotope of each element and in grains, but is held at 0.65 W/(m K).", "By the fitted force constants, the lowest optical mode at Γ is 54 cm⁻¹, with 55% of its kinetic energy on O (32% on O1 and 16% on O3) and 38% on Ge; and the lowest mode of the waves that double the cell, at q = (1/2, 1/2, 1/2), is 27 cm⁻¹, with 44% of its kinetic energy on O (18% on O2 and 15% on O1), 41% on Ge and 15% on Si. Under 40 cm⁻¹ the fit can be off by tens of cm⁻¹, and can hide a weak instability.", "A separate calculation of its harmonic spectrum, by frozen waves, found no imaginary mode at its own wavevectors.", "The remaining notes are on the crystal's structure and ground state.", "The crystal's relaxation moved far from the starting structure."]}, "run_times": {"this_property": ["Drawing of randomly displaced supercells: 2 s on 4 vCPUs (AMD EPYC).", "r²SCAN single point, 74 runs: from 7 s (72 atoms, 4 k-points) to 24 s (90 atoms, 4 k-points) on 16 vCPUs (AMD EPYC), summing to 14 min.", "r²SCAN single point, 8 runs: from 17 s (54 atoms, 6 k-points) to 20 s (90 atoms, 2 k-points) on 4 vCPUs (AMD EPYC), summing to 2.5 min.", "r²SCAN DFPT permittivity and Born charges with their ground state (18 atoms, 45 k-points, further k-points of its own for the field's response): 19 s on 16 vCPUs (AMD EPYC).", "phono3py and our own script, phonon Boltzmann transport with three-phonon scattering and randomly sampled four-phonon processes, after a fit of force constants to given forces (18 atoms, 450 three-phonon q-points): 17 min on 16 vCPUs (AMD EPYC).", "Together these used 8.7 vCPU-hours."]}}